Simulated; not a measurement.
{"property": "XPS core-level shifts at a defect", "host": "silicon", "formula": "Si", "space_group": "Fd-3m", "defect": "N on a site of Si next to N on a site of Si", "symbol": "N_Si–N_Si(0)", "charge": 0, "series": ["Core-level shifts of N in silicon", "Core-level shifts of the host's atoms around a guest on a site of Si next to N on a site of Si in silicon"], "method": "Every value is calculated by DFT, and not measured, in the plane-wave PAW program VASP 6.6.1. The cell has 216 sites, on a lattice from r²SCAN in our DFT code, with one mean-value k-point, a cutoff of 410 eV and the PAW files N and Si_GW. The start is the lowest state of this charge in an earlier search of many sites, shapes and spins, in r²SCAN and HSE06. Its relaxation is in the meta-GGA r²SCAN, as a closed shell. That state's bonds, charges and core levels are used to choose at most three atoms, within 5.5 Å of the defect. On that structure, r²SCAN, the screened hybrid HSE06 and the GGA PBEsol give each one's binding energy as the difference of two total energies (ΔSCF), without and with a whole core hole. Its electron leaves the cell, the valence electrons relax, and the atoms and the other core electrons are held. The hole has no spin, and there is no spin–orbit coupling. Such an energy holds a constant of the PAW file, so only its shift is given, from a reference in the same supercell. Our own code aligns each cell with the perfect one by its far atoms' core levels, and takes out the potential of a charged defect's images, as Kumagai and Oba's point charges (Phys. Rev. B 89, 195205) in the crystal's calculated static permittivity. The warm-ups start from neutral atoms' density, which in a charged cell draws a harmless warning from VASP's mixer (BRMIX).", "definitions": "A positive shift is to a higher binding energy. It's that between two peaks of one sample, with one Fermi level, in the limit of few defects. A defect that moves the Fermi level also moves all the peaks together, which isn't counted. A charged defect's own potential is counted, with no screening by free carriers or by a nearby defect of the other sign. The initial-state part is from the Kohn–Sham core level in the ground state, and the screening part is the rest, which is negative where the electrons screen the hole better than at the reference. The final state is the one that an SCF with a closed shell reached, and there are no satellites, widths or intensities. Few atoms lie beside a dilute defect, so a shift doesn't show that its peak could be seen. A small v is a vacancy.", "lab_check": "This method missed its lab check, whose mark was a mean miss of 25%. On 36 shifts of a host's atom with one or two known bonds changed, r²SCAN's mean miss was 0.63 eV, or 56% of the measured shifts' mean size (59% in HSE06 and 52% in PBEsol). Of the 34 that were measured at 0.3 eV or more, it gave 33 the right sign and 1 almost no shift, but it gave the smaller shift of Si–H in silicon the wrong sign. All are lines of O, C, Si, Ge or As, so no metal's line was checked, and none was measured at a lone defect in a bulk crystal. They are of the same bond at a surface, at an interface or in a film, where its strain, screening and charge differ. Our shift was too large in 13 of the 14 where our defect was charged (mostly O–H), and too small in 15 of the 22 where it was neutral. On 6 shifts between two forms of a guest, mostly in heavily doped or implanted samples, r²SCAN's mean miss was 2.55 eV (89%), with every sign right. Most of that miss is from two shifts in SiO₂ between forms of opposite charge, which it made about 2.5 times too large.", "known_error": "In our tests in r²SCAN, a cell about twice as large moved 35 shifts at 16 charged defects by a mean 0.02 eV (1.5% of their mean size) and at most 0.08, and 12 shifts at 6 neutral ones by a mean 0.04 eV (6%) and at most 0.15, at a deep defect in silicon. A cutoff of 600 eV with harder PAW files for the light elements moved 20 shifts by a mean 0.01 eV (0.7%). Like atoms' core levels in the perfect cells differ by up to 0.04 eV, and mostly by under 0.01, so a shift of under 0.1 eV means little. Searching 61 defects again, with three times the random moves, found a lower state at 7 of their 183 stable charges (4%).", "notes": ["With one k-point, atoms that should be alike beside a deep defect in silicon can differ in their places and shifts, and the most shifted of them is the one given. ", "In our tests on a few gas molecules, the frozen core of this PAW file for Si made Si 2p shifts about 10% larger than all-electron ΔSCF's in PySCF with bonds to F or Cl, and about 20% with bonds to O.", "In the lab check, r²SCAN gave this defect's Si with 1 N at 1.83 Å and 3 Si at 2.36 to 2.42 Å a 2p shift of +0.91 eV from the host's mean line."], "lines": [{"line": "N 1s", "atom": "N1", "which": "the defect's own N", "neighbours_in_r²SCAN": "3 Si at 1.83 Å", "against": "the line of N_Si(-1) in the same crystal", "shift_eV": {"r²SCAN": 0.64, "HSE06": 0.64, "PBEsol": 0.57}, "agreement_between_methods": "The three methods agree on the sign. They span 0.07 eV, or 11% of their mean size.", "parts_in_r²SCAN_eV": {"initial_state": 0.47, "screening": 0.17}, "alignment_and_images_included_in_r²SCAN_eV": 0.17, "reference_sites_in_r²SCAN": [{"neighbours": "3 Si at 1.83 Å"}]}, {"line": "Si 2p", "atom": "Si7", "which": "the Si whose bonds the defect changes most, or one of several such, which is on or near a site of its own, 1.8 Å from the nearest part of the defect", "neighbours_in_r²SCAN": "1 N at 1.83 Å and 3 Si at 2.36 to 2.42 Å", "against": "the line of Si in the perfect crystal", "shift_eV": {"r²SCAN": 0.91, "HSE06": 0.92, "PBEsol": 0.82}, "agreement_between_methods": "The three methods agree on the sign. They span 0.10 eV, or 11% of their mean size.", "parts_in_r²SCAN_eV": {"initial_state": 0.81, "screening": 0.1}, "alignment_and_images_included_in_r²SCAN_eV": -0.06, "reference_sites_in_r²SCAN": [{"neighbours": "4 Si at 2.36 Å"}]}], "structure_in_r²SCAN": {"shape": "One N lies 0.60 Å from a 4-fold site of Si, with 3 Si at 1.83 Å. One N lies 0.60 Å from a 4-fold site of Si, with 3 Si at 1.83 Å. Those two atoms are 3.57 Å apart.", "largest_force_eV_per_Å": 0.03, "triplet_above_the_closed_shell_at_this_structure_and_k_point_eV": 0.93, "nearest_and_most_shifted_atoms": {"columns": "atom, x, y and z (Å from the defect's middle), and initial-state shift (eV; N 1s and Si 2p) from its own site in the perfect crystal, or for one of the defect's own atoms from its reference", "rows": ["N1 1.030 1.030 -1.029 +0.47", "N2 -1.029 -1.030 1.029 +0.47", "Si3 -1.917 -1.917 -0.307 +0.81", "Si4 -1.917 0.306 1.917 +0.81", "Si5 0.307 -1.917 1.917 +0.81", "Si6 -0.306 1.918 -1.917 +0.81", "Si7 1.917 -0.306 -1.917 +0.81", "Si8 1.918 1.918 0.307 +0.81", "Si9 -3.414 -3.414 0.740 -0.14", "Si10 3.414 3.415 -0.740 -0.14", "Si11 -0.739 -3.414 3.414 -0.14", "Si12 -3.414 -0.739 3.414 -0.14", "Si13 0.740 3.414 -3.414 -0.14", "Si14 3.415 0.740 -3.415 -0.14", "Si15 3.266 -1.888 -0.677 +0.11", "Si16 1.888 -3.265 0.676 +0.11"]}, "references": {"N_Si(-1)": "One N lies 0.76 Å from a 4-fold site of Si, with 3 Si at 1.83 Å."}, "primitive_cell_Å": ["0.0000 2.7221 -2.7221", "-2.7221 -2.7221 0.0000", "0.0000 2.7221 2.7221"], "supercell_matrix": [[-3, -6, -3], [-3, 0, 3], [-3, 0, -3]], "nearest_image_Å": 16.3}, "run_times": ["r²SCAN relaxation in VASP, with core levels, a triplet's single point and Bader charges (216 atoms): 1,673 s on 16 vCPUs (AMD EPYC).", "r²SCAN relaxation of the perfect cell in VASP, with core levels and Bader charges (216 atoms): 645 s on 16 vCPUs (AMD EPYC).", "r²SCAN relaxation in VASP, with core levels and a triplet's single point (216 atoms): 1,553 s on 16 vCPUs (AMD EPYC).", "r²SCAN single point in VASP, and its Bader charges in critic2 (216 atoms): 600 s on 16 vCPUs (AMD EPYC).", "r²SCAN single points without a core hole and with each, in VASP, from a semilocal warm-up, 3 runs (216 atoms): 972 to 2,134 s each on 16 vCPUs (AMD EPYC).", "HSE06 single point without a core hole, in VASP, from a semilocal warm-up, 3 runs (216 atoms): 1,399 to 2,402 s each on 16 vCPUs (AMD EPYC).", "HSE06 single point with a core hole, in VASP, from a semilocal warm-up, 4 runs (216 atoms): 1,417 to 2,531 s each on 16 vCPUs (AMD EPYC, Intel Xeon).", "PBEsol single points without a core hole and with each, in VASP, from a semilocal warm-up, 3 runs (216 atoms): 415 to 934 s each on 16 vCPUs (AMD EPYC).", "PBEsol single point without a core hole, in VASP, from a semilocal warm-up (216 atoms): 205 s on 16 vCPUs (AMD EPYC)."]}